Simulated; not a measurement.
{"formula": "Ti4SnSe8", "space_group": "R-3m", "property": "orbital make-up of the electronic states", "method": {"name": "r²SCAN, with Löwdin's projections of the states", "program": "our DFT code", "known_error": "In our tests on 61 crystals, our DFT code and VASP agreed within 0.05 eV on a centre and 1 point on a share nine times in ten, but another choice of orbitals often changes a share by 10 to 60% of itself, and typically moves a centre by 0.1 eV, or by 0.3 for an early metal's d and 0.7 for a metal's p."}, "notes": ["Our DFT code projects the states on free atoms' orbitals, made orthogonal by Löwdin's method, and our own script averages over energy, so counts and shares are approximate.", "A shell's centre is the mean energy of the middle 80% of its filled states, over all its element's atoms, and its marks are the means around their 10% and 90% points. Its count includes its share of the bonds, so a formally empty shell has one too.", "Energies are from the Fermi level, and states are counted down to −17 eV. A shell may have gaps between its marks, so its centre is a mean and needn't be a level. Weight in a distant band can pull a mark far out, and the centre too.", "Densities of states are of both spins, and are converged to about 5%, except beside narrow peaks and in dips. Those at the Fermi level are averaged over about 0.1 eV, so beside a steep edge they take in its tail.", "The rest of the states lies in shells that aren't named, such as most elements' outer s, or in no orbital, as between the atoms. Most metals' empty p shells aren't projected on, so their neighbours' counts and shares take in part of that weight.", "These states are calculated without spin–orbit coupling, which would split Se 4p and Sn 5p.", "The remaining notes are on the crystal's structure and ground state.", "Without a U, r²SCAN can turn an insulating sulfide or selenide with moments into a metal, as r²SCAN did GaV₄S₈ in our tests, though most such metals had no gap in HSE06 either.", "r²SCAN can give a metal moments that are too large, or that the real one lacks, and can choose the wrong order."], "caution": "The crystal's structure or ground state is in some doubt; see the notes after the results.", "structure": {"cell": {"a": 7.232, "c": 21.107}, "sites": [["Ti", "3a", 0, 0, 0], ["Ti", "9e", 0.5, 0, 0], ["Sn", "3b", 0, 0, 0.5], ["Se", "6c", 0, 0, 0.2625], ["Se", "18h", 0.1655, 0.8345, 0.0724]], "relaxed_in": "r²SCAN", "starting_structure": "a calculated one from the Alexandria database"}, "values": {"filled_shells": {"Ti 3d": {"electrons_per_atom": 2.7, "centre_eV": -2.95, "lower_mark_eV": null, "upper_mark_eV": -0.4}, "Sn 5s": {"electrons_per_atom": 1.8, "centre_eV": -6.53, "lower_mark_eV": -10.2, "upper_mark_eV": -1.6}, "Sn 5p": {"electrons_per_atom": 1.6, "centre_eV": null, "lower_mark_eV": null, "upper_mark_eV": -3.0}, "Se 4p": {"electrons_per_atom": 4.6, "centre_eV": -3.46, "lower_mark_eV": -5.2, "upper_mark_eV": -1.7}}, "states_at_the_fermi_level_per_eV_per_atom": 0.49, "mean_states_per_eV_per_atom_in_ranges_from_the_fermi_level": {"−1.5 to 0 eV": 0.26, "−0.3 to 0 eV": 0.3, "0 to 0.3 eV": 0.65, "0 to 1.5 eV": 1.03}, "shares_at_the_fermi_level_percent": {"Ti 3d": 84, "Se 4p": 11, "Sn 5p": 2, "the rest": 3}, "states_at_the_fermi_level_per_eV_per_atom_of_its_element": {"Ti 3d": 1.34, "Sn 5s": 0.022, "Sn 5p": 0.11, "Se 4p": 0.087}}, "ground_state": {"method": "r²SCAN", "program": "our DFT code", "energy_above_hull_meV_per_atom": 29, "magnetic_order": "ferromagnetic", "kind_of_order_is_decided_in_this_method": false}, "notes_on_the_results": {"notes": ["Part of Sn 5p lies far down, among the s bands, which pull its lower mark down to −13.8 eV, and can pull its centre too, which comes out at −6.10 eV, so neither is given as a value.", "Part of Ti 3d lies far down, among the s bands, which pull its lower mark down to −7.0 eV, so that isn't given as a value.", "Within 1.5 eV of the Fermi level the density of states, per eV and atom and averaged over about 0.1 eV, is highest (1.49) at +1.15 eV. Within 1.5 eV of the Fermi level it is lowest (0.10) at −0.70 eV.", "The remaining notes are on the crystal's structure and ground state.", "The magnetic order is undecided, since the lowest states are too close to rank with confidence."]}, "run_times": {"this_property": ["Our DFT code, r²SCAN single point with density of states (13 atoms, 6×6×6 k-mesh, 11×11×11 k-mesh for the density of states, spin-polarised): 96 s on 16 vCPUs (AMD EPYC)."]}}